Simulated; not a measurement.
{"formula": "La21Mn8C12Sb7", "space_group": "Fm-3m", "property": "Bader charges", "method": {"name": "r²SCAN, with Bader's analysis of the density", "program": "our DFT code", "known_error": "In our tests on over 100 crystals, our DFT code's and VASP's mean charges of an element differed by 0.01 e in the median, and by about 0.3 e at most, in perchlorates, where our DFT code's match a calculation with all the electrons."}, "notes": ["Sites are numbered by element in the order of the structure's list, and are given only where an element's atoms differ by 0.05 e or more.", "A Bader charge is not an oxidation state: in a salt it's usually smaller, and in an alloy it also counts how the atoms share the space.", "Our own script averages the atoms' charges, and gives any maximum of the density on a bond between two like atoms of a non-metal or metalloid to those atoms.", "Electrons between the atoms, as in an electride, count as an atom's unless the density has a maximum there.", "The values leave out spin–orbit coupling.", "The remaining notes are on the crystal's structure and ground state.", "r²SCAN can give a metal moments that are too large, or that the real one lacks, and can choose the wrong order."], "caution": "The crystal's structure or ground state is in some doubt; see the notes after the results.", "values": {"mean_charges_e": {"La": 1.45, "Mn": 0.45, "C": -1.77, "Sb": -1.83}, "charges_of_unlike_sites_e": {"La1": 1.4, "La2": 1.5, "La3": 1.42}, "mean_basin_volumes_Å3": {"La": 24.6, "Mn": 14.1, "C": 15.8, "Sb": 46.5}}, "structure": {"cell": {"a": 16.609}, "sites": [["La", "4a", 0, 0, 0], ["La", "32f", 0.1369, 0.1369, 0.1369], ["La", "48i", 0.5, 0.1702, 0.1702], ["Mn", "32f", 0.3065, 0.3065, 0.3065], ["C", "48g", 0.1043, 0.25, 0.25], ["Sb", "4b", 0.5, 0.5, 0.5], ["Sb", "24e", 0.2065, 0, 0]], "relaxed_in": "r²SCAN", "starting_structure": "a measured one from the Crystallography Open Database"}, "ground_state": {"method": "r²SCAN", "program": "our DFT code", "energy_above_hull_meV_per_atom": 0, "magnetic_order": "antiferromagnetic"}, "notes_on_the_results": {"notes": ["The remaining notes are on the crystal's structure and ground state.", "In its magnetic order, a distortion strains the crystal by up to 0.3% and shifts atoms by up to 0.04 Å, which is averaged out in the structure that is given."]}, "run_times": {"this_property": ["Our DFT code, r²SCAN single point with Bader charges (48 atoms, 75 k-points, spin-polarised): 7.5 min on 16 vCPUs (AMD EPYC)."]}}